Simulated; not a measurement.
{"formula": "Ca2NiWO6", "space_group": "P2_1/c", "property": "infrared spectrum", "method": {"name": "r²SCAN+U (U = 2.4 eV on Ni and 3 eV on W), from the harmonic vibrations at Γ and the Born charges, with those charges from Berry phases, and with the electronic permittivity in HSE06", "program": "dft", "known_error": "In our tests of r²SCAN on 200 measured infrared and Raman lines of 41 crystals, half of the frequencies were within 1.6% and nine in ten within 7%, soft ones worst, but no intensity was compared with a measurement; none of those tests was on a magnet."}, "notes": ["By symmetry, the optical modes are 12Ag + 12Bg, seen in Raman spectra alone; and 17Au + 16Bu, seen in infrared spectra alone.", "The lines are at their harmonic, transverse frequencies. Stability away from Γ wasn't calculated. Intensities are areas, averaged over directions and for a mole of the formula as it's written. A relative one has the largest as 100, and is null where symmetry forbids the line. Brackets give the direction of the field that is absorbed. Only the main shares of the kinetic energy are given. A line with no motion named may still stretch bonds.", "The values leave out spin–orbit coupling.", "The remaining notes are on the crystal's structure and ground state.", "In our tests on oxides of divalent Mn or Ni, the gap in r²SCAN with a U was mostly too narrow, by up to 1.8 eV.", "r²SCAN+U can choose the wrong magnetic order, or give one to a crystal that really has none."], "caution": "Some of these results are doubtful; see the notes after them.", "values": {"infrared_active_lines": 33, "strongest_line_cm-1": 587, "its_intensity_km_per_mol": 1255, "total_intensity_km_per_mol": 10420, "highest_polar_longitudinal_frequency_cm-1": 772, "lines": [{"frequency_cm-1": 88, "symmetry": "Au (∥ b)", "relative_intensity": 0, "raman_active": false, "kinetic_energy": "W 62%, Ca 18%, O 15%"}, {"frequency_cm-1": 104, "symmetry": "Bu (⊥ b)", "relative_intensity": 0, "raman_active": false, "kinetic_energy": "W 69%"}, {"frequency_cm-1": 144, "symmetry": "Au (∥ b)", "relative_intensity": 0, "raman_active": false, "kinetic_energy": "Ca 55%, W 21%"}, {"frequency_cm-1": 145, "symmetry": "Au (∥ b)", "relative_intensity": 0, "raman_active": false, "kinetic_energy": "W 59%, Ca 20%"}, {"frequency_cm-1": 158, "symmetry": "Ag", "relative_intensity": null, "raman_active": true, "kinetic_energy": "O 76%, Ca 24%"}, {"frequency_cm-1": 161, "symmetry": "Bu (⊥ b)", "relative_intensity": 5, "raman_active": false, "kinetic_energy": "Ni 44%, Ca 38%, O 17%"}, {"frequency_cm-1": 172, "symmetry": "Bg", "relative_intensity": null, "raman_active": true, "kinetic_energy": "Ca 67%, O 33%"}, {"frequency_cm-1": 174, "symmetry": "Ag", "relative_intensity": null, "raman_active": true, "kinetic_energy": "Ca 88%"}, {"frequency_cm-1": 174, "symmetry": "Au (∥ b)", "relative_intensity": 2, "raman_active": false, "kinetic_energy": "Ca 45%, Ni 41%"}, {"frequency_cm-1": 179, "symmetry": "Bu (⊥ b)", "relative_intensity": 27, "raman_active": false, "kinetic_energy": "Ca 65%, O 16%"}, {"frequency_cm-1": 190, "symmetry": "Ag", "relative_intensity": null, "raman_active": true, "kinetic_energy": "Ca 82%, O 18%"}, {"frequency_cm-1": 203, "symmetry": "Bu (⊥ b)", "relative_intensity": 14, "raman_active": false, "kinetic_energy": "Ca 62%, O 16%"}, {"frequency_cm-1": 204, "symmetry": "Bg", "relative_intensity": null, "raman_active": true, "kinetic_energy": "O 73%, Ca 27%"}, {"frequency_cm-1": 211, "symmetry": "Au (∥ b)", "relative_intensity": 9, "raman_active": false, "kinetic_energy": "Ni 69%, O 20%"}, {"frequency_cm-1": 213, "symmetry": "Bg", "relative_intensity": null, "raman_active": true, "kinetic_energy": "O 86%"}, {"frequency_cm-1": 218, "symmetry": "Bg", "relative_intensity": null, "raman_active": true, "kinetic_energy": "Ca 73%, O 27%"}, {"frequency_cm-1": 219, "symmetry": "Au (∥ b)", "relative_intensity": 2, "raman_active": false, "kinetic_energy": "Ca 63%, Ni 28%"}, {"frequency_cm-1": 236, "symmetry": "Bu (⊥ b)", "relative_intensity": 36, "raman_active": false, "kinetic_energy": "Ni 71%, O 18%"}, {"frequency_cm-1": 239, "symmetry": "Au (∥ b)", "relative_intensity": 0, "raman_active": false, "kinetic_energy": "O 49%, Ni 39%"}, {"frequency_cm-1": 244, "symmetry": "Bu (⊥ b)", "relative_intensity": 10, "raman_active": false, "kinetic_energy": "Ni 65%, W 19%"}, {"frequency_cm-1": 252, "symmetry": "Au (∥ b)", "relative_intensity": 30, "raman_active": false, "kinetic_energy": "Ni 48%, O 28%"}, {"frequency_cm-1": 252, "symmetry": "Bu (⊥ b)", "relative_intensity": 26, "raman_active": false, "kinetic_energy": "Ni 41%, O 37%, Ca 18%"}, {"frequency_cm-1": 256, "symmetry": "Bg", "relative_intensity": null, "raman_active": true, "kinetic_energy": "Ca 78%, O 22%"}, {"frequency_cm-1": 258, "symmetry": "Ag", "relative_intensity": null, "raman_active": true, "kinetic_energy": "Ca 75%, O 25%"}, {"frequency_cm-1": 265, "symmetry": "Ag", "relative_intensity": null, "raman_active": true, "kinetic_energy": "O 86%"}, {"frequency_cm-1": 278, "symmetry": "Au (∥ b)", "relative_intensity": 3, "raman_active": false, "kinetic_energy": "O 70%, Ca 17%"}, {"frequency_cm-1": 288, "symmetry": "Bu (⊥ b)", "relative_intensity": 29, "raman_active": false, "kinetic_energy": "O 64%, W 25%"}, {"frequency_cm-1": 309, "symmetry": "Au (∥ b)", "relative_intensity": 0, "raman_active": false, "kinetic_energy": "O 70%, Ca 18%"}, {"frequency_cm-1": 316, "symmetry": "Bg", "relative_intensity": null, "raman_active": true, "kinetic_energy": "O 67%, Ca 33%"}, {"frequency_cm-1": 316, "symmetry": "Bu (⊥ b)", "relative_intensity": 9, "raman_active": false, "kinetic_energy": "O 70%, Ca 16%"}, {"frequency_cm-1": 318, "symmetry": "Ag", "relative_intensity": null, "raman_active": true, "kinetic_energy": "O 85%, Ca 15%"}, {"frequency_cm-1": 318, "symmetry": "Au (∥ b)", "relative_intensity": 92, "raman_active": false, "kinetic_energy": "O 66%, W 22%"}, {"frequency_cm-1": 329, "symmetry": "Bu (⊥ b)", "relative_intensity": 54, "raman_active": false, "kinetic_energy": "O 59%, W 19%"}, {"frequency_cm-1": 342, "symmetry": "Au (∥ b)", "relative_intensity": 22, "raman_active": false, "kinetic_energy": "O 77%"}, {"frequency_cm-1": 354, "symmetry": "Bu (⊥ b)", "relative_intensity": 56, "raman_active": false, "kinetic_energy": "O 85%"}, {"frequency_cm-1": 366, "symmetry": "Bu (⊥ b)", "relative_intensity": 91, "raman_active": false, "kinetic_energy": "O 82%"}, {"frequency_cm-1": 404, "symmetry": "Ag", "relative_intensity": null, "raman_active": true, "kinetic_energy": "O 98%"}, {"frequency_cm-1": 413, "symmetry": "Au (∥ b)", "relative_intensity": 16, "raman_active": false, "kinetic_energy": "O 81%"}, {"frequency_cm-1": 423, "symmetry": "Bg", "relative_intensity": null, "raman_active": true, "kinetic_energy": "O 97%"}, {"frequency_cm-1": 432, "symmetry": "Bu (⊥ b)", "relative_intensity": 2, "raman_active": false, "kinetic_energy": "O 84%"}, {"frequency_cm-1": 466, "symmetry": "Ag", "relative_intensity": null, "raman_active": true, "kinetic_energy": "O 100%"}, {"frequency_cm-1": 467, "symmetry": "Au (∥ b)", "relative_intensity": 3, "raman_active": false, "kinetic_energy": "O 87%"}, {"frequency_cm-1": 472, "symmetry": "Bg", "relative_intensity": null, "raman_active": true, "kinetic_energy": "O 99%"}, {"frequency_cm-1": 474, "symmetry": "Ag", "relative_intensity": null, "raman_active": true, "kinetic_energy": "O 100%"}, {"frequency_cm-1": 494, "symmetry": "Bg", "relative_intensity": null, "raman_active": true, "kinetic_energy": "O 100%"}, {"frequency_cm-1": 582, "symmetry": "Bu (⊥ b)", "relative_intensity": 8, "raman_active": false, "kinetic_energy": "O 95%", "motion": "stretches W–O"}, {"frequency_cm-1": 587, "symmetry": "Au (∥ b)", "relative_intensity": 100, "raman_active": false, "kinetic_energy": "O 97%", "motion": "stretches W–O"}, {"frequency_cm-1": 598, "symmetry": "Ag", "relative_intensity": null, "raman_active": true, "kinetic_energy": "O 100%", "motion": "stretches W–O"}, {"frequency_cm-1": 603, "symmetry": "Bu (⊥ b)", "relative_intensity": 91, "raman_active": false, "kinetic_energy": "O 97%", "motion": "stretches W–O"}, {"frequency_cm-1": 605, "symmetry": "Au (∥ b)", "relative_intensity": 0, "raman_active": false, "kinetic_energy": "O 95%", "motion": "stretches W–O"}, {"frequency_cm-1": 606, "symmetry": "Bg", "relative_intensity": null, "raman_active": true, "kinetic_energy": "O 100%", "motion": "stretches W–O"}, {"frequency_cm-1": 610, "symmetry": "Bu (⊥ b)", "relative_intensity": 91, "raman_active": false, "kinetic_energy": "O 96%", "motion": "stretches W–O"}, {"frequency_cm-1": 610, "symmetry": "Ag", "relative_intensity": null, "raman_active": true, "kinetic_energy": "O 100%", "motion": "stretches W–O"}, {"frequency_cm-1": 621, "symmetry": "Au (∥ b)", "relative_intensity": 0, "raman_active": false, "kinetic_energy": "O 92%", "motion": "stretches W–O"}, {"frequency_cm-1": 740, "symmetry": "Bg", "relative_intensity": null, "raman_active": true, "kinetic_energy": "O 99%", "motion": "stretches W–O"}, {"frequency_cm-1": 815, "symmetry": "Bg", "relative_intensity": null, "raman_active": true, "kinetic_energy": "O 100%", "motion": "stretches W–O"}, {"frequency_cm-1": 829, "symmetry": "Ag", "relative_intensity": null, "raman_active": true, "kinetic_energy": "O 100%", "motion": "stretches W–O"}]}, "structure": {"cell": {"a": 5.388, "b": 5.553, "c": 9.351, "beta": 124.8}, "sites": [["Ca", "4e", 0.2348, 0.0535, 0.7476], ["Ni", "2a", 0, 0, 0], ["W", "2d", 0.5, 0, 0.5], ["O", "4e", 0.1682, 0.1942, 0.4559], ["O", "4e", 0.2599, 0.7156, 0.4505], ["O", "4e", 0.3497, 0.0279, 0.2591]], "relaxed_in": "r²SCAN+U (U = 2.4 eV on Ni and 3 eV on W)", "starting_structure": "a measured one from the Crystallography Open Database"}, "ground_state": {"method": "r²SCAN+U", "program": "dft", "energy_above_hull_meV_per_atom": 0, "magnetic_order": "antiferromagnetic"}, "notes_on_the_results": {"notes": ["The field's k-mesh was a little too coarse. So HSE06's response is corrected by half of the change that PBEsol+U shows from that mesh to a converged one, since HSE06's electronic permittivity changed by about that share in our tests. Uncorrected, the mean electronic permittivity is 4.37. In our tests HSE06's electronic permittivity was 5% below the measured one in MnO, and 7 to 25% below PBEsol+U's in four oxides.", "The second strongest line, at 318 cm⁻¹, is 92% as strong as the strongest, so a small error could make them change places.", "The Born charges, as means over directions and each element's atoms, are 2.47 for Ca, 2.52 for Ni, 7.49 for W and −2.49 for O."]}, "run_times": {"this_property": ["r²SCAN+U finite-difference Γ-point phonons with their ground state (40 atoms, 24 k-points, spin-polarised): 47 min on 16 vCPUs (AMD EPYC).", "r²SCAN+U single point with Berry-phase polarisation, 31 runs (40 atoms, 36 k-points, spin-polarised): 2.0 to 5.0 min each on 16 vCPUs (AMD EPYC), summing to 1.9 h.", "HSE06 single point (40 atoms, 9 k-points, spin-polarised): 61 s on 16 vCPUs (AMD EPYC).", "HSE06 DFPT permittivity and Born charges with their ground state (40 atoms, 9 k-points, spin-polarised): 24 min on 32 vCPUs (AMD EPYC).", "PBEsol+U single point, 2 runs (40 atoms, spin-polarised): 11 s (24 k-points) and 30 s (96 k-points) on 16 vCPUs (AMD EPYC).", "PBEsol+U single point with band energies, 2 runs (40 atoms, 96 k-points, spin-polarised): 58 s (bands at 32 k-points) and 72 s (bands at 73 k-points) on 16 vCPUs (AMD EPYC).", "PBEsol+U DFPT permittivity and Born charges with their ground state, 2 runs (40 atoms, spin-polarised): 2.1 min (9 k-points) and 10 min (24 k-points, 96-point k-mesh for the field's response in a reduced basis) on 16 vCPUs (AMD EPYC).", "Together these used 60 vCPU-hours."]}}